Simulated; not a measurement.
{"formula": "KGdMnSe3", "space_group": "Cmcm", "property": "effective masses", "method": {"name": "r²SCAN+rVV10 without spin–orbit coupling or phonons, as the bare bands' conductivity masses, averaged over each edge's carriers at 300 K", "program": "The DFT code and BoltzTraP2 26.3.1"}, "notes": ["A carrier's mass is the harmonic mean over directions.", "The distance to the next band is the least at one k-point, among the states within 0.1 eV of the edge.", "The masses are averaged over magnetic domains.", "Spin–orbit coupling on its heavy atoms can change the masses markedly.", "The moments are held in their order, which a real crystal may have lost at 300 K. Another order, even of nearly the same energy, can halve or double a heavy mass.", "The remaining notes are on the crystal's structure and ground state.", "Without a U, the gap in r²SCAN+rVV10 of a compound with moments on an open d shell can be several times too narrow.", "r²SCAN+rVV10 can choose the wrong magnetic order, or give one to a crystal that really has none."], "caution": "Some of these results are doubtful; see the notes after them.", "structure": {"cell": {"a": 4.177, "b": 14.373, "c": 11.067}, "sites": [["K", "4c", 0, 0.255, 0.25], ["Gd", "4a", 0, 0, 0], ["Mn", "4c", 0, 0.5366, 0.25], ["Se", "4c", 0, 0.9343, 0.25], ["Se", "8f", 0, 0.3694, 0.5627]], "relaxed_in": "r²SCAN+rVV10", "starting_structure": "a calculated one from the Open Quantum Materials Database"}, "values": {"electron_mass_mₑ": 4.1, "electron_masses_by_direction_mₑ": {"along c": 2.9, "along a": 3.0, "along b": 20}, "electron_density_of_states_mass_mₑ": 4.6, "effective_density_of_conduction_states_at_300_K_per_cm3": 2.4e+20, "distance_to_the_next_conduction_band_of_its_spin_eV": 0.01, "hole_mass_mₑ": 2.4, "hole_masses_by_direction_mₑ": {"along b": 1.2, "along c": 3.8, "along a": 5.4}, "hole_density_of_states_mass_mₑ": 4.4, "effective_density_of_valence_states_at_300_K_per_cm3": 2.3e+20, "distance_to_the_next_valence_band_of_its_spin_eV": 0.0}, "ground_state": {"method": "r²SCAN+rVV10", "program": "dft", "energy_above_hull_meV_per_atom": 23, "magnetic_order": "antiferromagnetic"}, "notes_on_the_results": {"notes": ["The magnetic cell is twice as large as the crystal's primitive cell. That folds the bands, so the next band can be the same one, brought from another wavevector.", "The remaining notes are on the crystal's structure and ground state.", "In its magnetic order, a distortion shifts atoms by up to 0.01 Å, which is averaged out in the structure that is given."], "on_the_method": {"known_error": "We have no test on magnets or on bands as narrow as its electrons', whose masses depend strongly on the functional, and whose real carriers often hop as small polarons."}}, "run_times": {"this_property": ["r²SCAN+rVV10 single point with band energies, 9 runs (24 atoms, 60 k-points, spin-polarised): from 36 s (bands at 2 k-points) to 12 min (bands at 248 k-points) on 16 vCPUs (Intel Xeon), summing to 56 min.", "BoltzTraP2, band interpolation and Boltzmann transport (24 atoms, 26 bands, 718 irreducible k-points): 26 s on 4 vCPUs (AMD EPYC).", "Together these used 15 vCPU-hours."]}}